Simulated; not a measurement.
{"material": "amorphous As₂₈Ge₈Se₅₉S₅", "family": "infrared chalcogenide glasses", "design": {"base": "Se", "second": "As", "second_percent": 28, "third": "S", "third_percent": 5, "fourth": "Ge", "fourth_percent": 8}, "nominal_atomic_percent": {"As": 28.0, "Ge": 8.0, "S": 5.0, "Se": 59.0}, "method": "A learned potential (a NEP) cooled 6 melts of about 100 atoms (starting temperature 1200 K) at 0.7 K/ps, under 0.3 GPa, and another, PET-MAD, annealed them. r²SCAN+rVV10 then relaxed each glass's atoms and volume at 0 K. The melts were cooled under a load, which was chosen to bring six trial glasses near their measured densities. So fast a quench leaves more disorder than a real glass has, and the composition may really crystallise or unmix. VASP then calculated the cells in r²SCAN+rVV10 at one k-point, without spin. A cell counts as relaxed if no force is over 0.15 eV/Å. A learned potential proposes how the ions follow a strain or a field, and directions in which it slides are pinned. That can leave one cell's modulus a fifth too high. The moduli are Voigt's averages, an upper bound. Neighbours are counted within 0.4 Å of the sum of their covalent radii but not across four-membered rings, and their means are over the atoms. The mean bond length averages each kind of bond's median. The formation energy is from the elements' crystals and molecules, whose runs had their own cutoff and k-meshes, with no correction. The electrons' responses are plain r²SCAN's. The spectrum is of independent electrons on a finer mesh, with the empty bands raised by HSE06's shift. Tauc's line is fitted where α is 100,000 to 400,000 per cm. The index is at 1550 nm, from that spectrum alone. The index leaves out the defects' absorption, below the Tauc gap or under 0.25 eV in r²SCAN. A nearly gapless cell's index can be a fifth from the others'.", "check_against_measurements": {"summary": "Against measurements on chalcogenide films and glasses, this method's mean error, and its root-mean-square error in a change, were: density 3% low and 4% (32 cases, and 1 with no value); Young's modulus 14% low and 20% (32 cases); index 7% high and 11% (18 cases); dielectric constant κ 4% high and 24% (8 cases, and 2 with no value); Tauc gap 22% low and 29% (27 cases). Over amorphous materials of all sorts, they were 1% high and 2% for 50 bond lengths, and 1% high and 13% for 53 coordination numbers. Between like materials the Tauc gap did no better than predicting no change. There were too few cases to judge dielectric constant κ. No formation energy or thermal conductivity was compared.", "properties": {"density": {"bar": "met", "least_change_taken_as_resolved": "10%"}, "Young's modulus": {"bar": "missed, with an error in a change of 20%, against a bar of 13% and 44% for predicting no change", "least_change_taken_as_resolved": "22%"}, "refractive index": {"bar": "missed, with an error in a change of 11%, against a bar of 3.5% and 22% for predicting no change", "least_change_taken_as_resolved": "13%"}, "mean bond length": {"bar": "missed, with an error in a change of 2.7% among films, against a bar of 2% and 22% for predicting no change", "least_change_taken_as_resolved": "4%"}, "mean coordination number": {"bar": "missed, with an error in a change of 13% (15% among films), against a bar of 10% and 69% for predicting no change", "least_change_taken_as_resolved": "17%"}}, "failed": {"Tauc gap, between like materials": "an error in a change of 29%, against a bar of 9% and 24% for predicting no change"}}, "remarks": ["Tauc's line is fitted to the cells' mean r²SCAN spectrum of independent electrons, raised by that much, where α is 100,000 to 400,000 cm⁻¹."], "density_g_per_cm3": {"mean": 4.239, "standard_error": 0.017, "cells": 6}, "youngs_modulus_gpa": {"mean": 14.321, "standard_error": 0.741, "cells": 5}, "refractive_index": {"mean": 2.666, "standard_error": 0.013, "cells": 4}, "static_dielectric_constant": {"mean": 9.922, "standard_error": 0.539, "cells": 4}, "tauc_gap_ev": {"mean": 1.649, "standard_error": 0.066, "cells": 4}, "mean_coordination": {"mean": 2.437, "standard_error": 0.003, "cells": 6}, "mean_bond_length_angstrom": {"mean": 2.398, "standard_error": 0.002, "cells": 6}, "formation_energy_ev_per_atom": {"mean": -0.081, "standard_error": 0.004, "cells": 6}, "reuss_lower_bound_on_youngs_modulus_gpa": 12.078, "neighbours": {"As": {"As": {"number": 0.107, "median_distance_angstrom": 2.493}, "S": {"number": 0.238, "median_distance_angstrom": 2.274}, "Se": {"number": 2.649, "median_distance_angstrom": 2.426}}, "Ge": {"S": {"number": 0.354, "median_distance_angstrom": 2.253}, "Se": {"number": 3.646, "median_distance_angstrom": 2.378}}, "S": {"As": {"number": 1.333, "median_distance_angstrom": 2.274}, "Ge": {"number": 0.567, "median_distance_angstrom": 2.253}, "Se": {"number": 0.1, "median_distance_angstrom": 2.233}}, "Se": {"As": {"number": 1.257, "median_distance_angstrom": 2.426}, "Ge": {"number": 0.494, "median_distance_angstrom": 2.378}, "Se": {"number": 0.237, "median_distance_angstrom": 2.354}}}, "spectrum": {"note": "Near and below the gap it includes the defect states that so fast a quench leaves.", "photon_energy_ev": [0.6, 1.1, 1.6, 2.1, 2.6, 3.1, 3.6, 4.1, 4.6], "epsilon_2": [0.0, 0.0, 0.093, 1.012, 3.77, 6.023, 7.707, 8.509, 8.533]}, "notes_on_the_results": {"remarks": ["Cell 3 gave no elastic constants. They came out unstable, which this method's noise can cause.", "HSE06's highest filled and lowest empty levels at Γ, which may be a defect's, lie 1.77, 1.51, 1.61, 2.09 eV apart in the cells. It puts the six levels on each side of the gap 0.55 eV further apart, on average, than r²SCAN does.", "The cells' own indices are 2.685, 2.652, 2.691, 2.635, and those cells' mean density is 4.234 g/cm³."]}, "run_times": ["melt and quench on a learned NEP in LAMMPS, and an anneal on PET-MAD-S 1.6, 6 runs (100 atoms): 1,252 to 1,293 s each on 4 vCPUs (AMD EPYC).", "r²SCAN+rVV10 relaxation in VASP, 6 runs (100 atoms): 545 to 2,370 s each on 16 vCPUs (AMD EPYC, Intel Xeon).", "r²SCAN response to a field in VASP, 4 runs (100 atoms): 1,056 to 2,585 s each on 16 vCPUs (AMD EPYC, Intel Xeon).", "r²SCAN+rVV10 force constants in VASP, 4 runs (100 atoms): 545 to 1,087 s each on 16 vCPUs (AMD EPYC, Intel Xeon).", "r²SCAN+rVV10 elastic constants in VASP, 5 runs (100 atoms): 730 to 1,078 s each on 16 vCPUs (AMD EPYC, Intel Xeon).", "HSE06 levels in VASP, 4 runs (100 atoms): 170 to 270 s each on 16 vCPUs (AMD EPYC).", "r²SCAN optical spectrum in VASP, 4 runs (100 atoms): 351 to 1,029 s each on 16 vCPUs (AMD EPYC, Intel Xeon).", "r²SCAN+rVV10 elastic constants in VASP, with no result: 1,059 s on 16 vCPUs (Intel Xeon)."]}